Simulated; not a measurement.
{"material": "amorphous Ge₅₀Sb₂₀S₃₀", "nominal_atomic_percent": {"Ge": 50.0, "S": 30.0, "Sb": 20.0}, "how_its_cells_were_made": "A learned potential (a NEP) cooled 6 melts of about 100 atoms (starting temperature 1200 K) at 0.7 K/ps, under 0.3 GPa, and another, PET-MAD, annealed them. VASP, in r²SCAN+rVV10 without spin, then relaxed each glass's atoms and volume at 0 K. The melts were cooled under a load, which was chosen to bring six trial glasses near their measured densities. So fast a quench leaves more disorder than a real glass has, and the composition may really crystallise or unmix.", "cell": "Number 3 of 6. One cell's values scatter about the glass's.", "atoms_in_the_cell": {"Ge": 50, "S": 30, "Sb": 20}, "structure": {"method": "A learned potential's quench, last relaxed in r²SCAN+rVV10 by our DFT code.", "cubic_cell_side_angstrom": 13.623, "positions_angstrom": {"Ge": [[10.14, 7.35, 11.26], [1.48, 7.41, 0.64], [13.03, 9.43, 4.03], [10.23, 6.67, 7.79], [12.96, 3.91, 13.4], [5.07, 2.08, 9.29], [3.23, 10.55, 2.97], [1.8, 0.94, 10.32], [0.31, 4.35, 3.25], [7.17, 5.1, 10.5], [0.56, 8.09, 10.55], [7.97, 12.42, 11.81], [0.49, 1.71, 5.08], [13.25, 2.72, 8.52], [9.83, 10.17, 6.18], [6.3, 5.44, 8.19], [3.3, 6.89, 6.73], [1.03, 12.89, 5.28], [4.07, 5.86, 11.77], [0.92, 11.3, 3.37], [3.5, 6.06, 3.44], [5.24, 10.16, 13.32], [11.94, 0.74, 9.72], [6.55, 7.31, 2.38], [1.18, 4.79, 8.92], [2.05, 12.56, 0.12], [9.66, 4.81, 10.98], [1.35, 4.91, 1.07], [9.5, 8.95, 1.43], [9.6, 9.41, 12.62], [7.95, 6.76, 6.95], [6.52, 0.99, 4.47], [3.52, 4.3, 9.83], [2.48, 7.7, 12.03], [1.78, 11.42, 11.54], [11.68, 8.18, 2.39], [3.78, 4.69, 0.32], [3.16, 8.22, 2.24], [0.22, 10.11, 7.62], [13.43, 10.41, 10.14], [2.12, 9.03, 6.23], [7.33, 10.07, 11.95], [6.44, 3.07, 7.41], [12.47, 7.07, 11.91], [3.83, 10.65, 5.31], [11.11, 1.96, 13.27], [6.11, 10.7, 6.25], [7.47, 12.73, 5.77], [4.21, 11.92, 1.21], [12.04, 9.07, 6.24]], "S": [[4.88, 6.7, 5.17], [5.23, 5.15, 2.08], [10.37, 4.6, 8.69], [8.6, 1.97, 4.05], [4.52, 6.82, 8.61], [8.4, 6.96, 1.06], [13.57, 0.42, 11.42], [13.19, 12.17, 6.81], [2.38, 2.85, 11.43], [10.35, 1.75, 11.11], [12.46, 2.53, 6.37], [13.1, 4.93, 11.37], [1.59, 1.48, 8.21], [3.15, 12.69, 6.07], [1.88, 5.1, 6.57], [5.29, 2.57, 5.5], [11.38, 5.33, 0.55], [3.56, 9.75, 11.71], [11.79, 6.81, 6.18], [3.24, 12.91, 10.52], [6.17, 6.67, 11.75], [1.12, 7.95, 4.44], [13.14, 2.13, 3.04], [2.96, 1.01, 2.9], [0.72, 7.0, 8.61], [9.02, 2.72, 0.34], [8.51, 5.31, 5.24], [0.21, 11.95, 1.35], [10.86, 8.24, 9.25], [4.98, 8.16, 0.72]], "Sb": [[9.04, 3.22, 6.41], [10.94, 13.09, 0.83], [9.59, 11.0, 8.72], [8.59, 3.93, 2.36], [8.04, 13.14, 0.77], [6.61, 2.63, 11.44], [8.63, 13.6, 8.0], [6.41, 13.24, 9.68], [9.66, 12.1, 4.33], [11.37, 5.47, 3.02], [1.63, 1.48, 0.9], [7.8, 10.75, 2.49], [13.0, 8.85, 0.21], [7.42, 9.17, 9.43], [2.48, 3.52, 4.63], [10.65, 11.83, 11.77], [4.22, 2.18, 13.12], [7.74, 8.8, 5.29], [5.2, 10.73, 8.73], [5.44, 0.66, 1.92]]}}, "density": {"method": "The volume that VASP's r²SCAN+rVV10 gave after the learned potential's quench.", "known_error": "It was about 4% under the measured density in 32 chalcogenide glasses and films.", "g_per_cm3": 4.62}, "thermal_conductivity": {"method": "Calculated by the harmonic theory of Allen and Feldman, in r²SCAN+rVV10 without spin, by our plane-wave PAW DFT code. That relaxed the cell's atoms again at its volume, to 0.003 eV/Å, and found its force constants by perturbation theory, at 300 eV and Γ. They were interpolated to 4×4×4 wavevectors. The long-ranged forces of the Born charges are left out in this cell, and the levels there are smeared by 0.05 eV. A mode's diffusivity sums its couplings to the others by the heat flux, and we gave that sum's delta function a Gaussian's standard deviation of 0.5 meV, which is four spacings of the lower half of the modes. The modes have Bose–Einstein statistics, and the structure is frozen at every temperature. Anharmonicity, the long free paths of sound waves, any electrons' heat and a film's interfaces are left out.", "known_error": "It usually reads low, and it failed its check on changes. For about 35 chalcogenide glasses and films at room temperature, it gave a median of about 0.75 of the measured value, and 0.6 to 1.15 for eight in ten. Most bulk selenides read about 0.7, as did Ge₂Sb₂Te₅, the best-measured film, while one laboratory's films and two Te-rich glasses mostly read high. It followed the changes among bulk Ge–Ga–Se glasses, but among like tellurides it did worse than assuming none. Other temperatures are unchecked, and many such glasses soften or crystallise below 600 K.", "at_300_k_w_per_m_k": 0.22, "along_x_y_and_z_at_300_k_w_per_m_k": [0.198, 0.219, 0.242], "by_temperature_w_per_m_k": {"100 K": 0.19, "150 K": 0.207, "200 K": 0.214, "250 K": 0.217, "300 K": 0.22, "400 K": 0.222, "500 K": 0.223, "600 K": 0.223}, "notes_on_the_results": {"cautions": ["Its response to a field was very uneven, or off by over 10% by the program's estimate, so it was run again without the field."]}}, "run_times": ["r²SCAN+rVV10 relaxation, perturbation theory with a field and Allen–Feldman sums in our DFT code (100 atoms): 788 s on 16 vCPUs (AMD EPYC).", "r²SCAN+rVV10 relaxation, perturbation theory and Allen–Feldman sums in our DFT code (100 atoms): 637 s on 16 vCPUs (AMD EPYC)."]}